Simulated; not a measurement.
{"formula": "LiPO3", "space_group": "P2_1/c", "property": "spin–orbit splittings at the band edges", "method": {"name": "r²SCAN with spin–orbit coupling", "program": "dft", "known_error": "In our tests on 11 semiconductors with no atom heavier than tellurium, r²SCAN's split-off energies were typically 5% under the measured ones (in Carrier and Wei, arXiv:cond-mat/0403409), while its gaps are usually too narrow, and its spin splittings have had only one test against measurement (Sakano et al., arXiv:1205.3005)."}, "notes": ["The bands, and so the gap, were made self-consistent with spin–orbit coupling, with no atom moved.", "The crystal has an inversion, which with time reversal keeps every level twofold, so no band's spins are split.", "The remaining notes are on the crystal's structure and ground state.", "The gap in r²SCAN is typically 20 to 30% too narrow, by our tests."], "structure": {"cell": {"a": 5.345, "b": 16.985, "c": 8.808, "beta": 117.03}, "sites": [["Li", "4e", 0.0967, 0.1904, 0.2804], ["Li", "4e", 0.0716, 0.5204, 0.3705], ["Li", "4e", 0.1844, 0.1569, 0.9435], ["P", "4e", 0.3823, 0.599, 0.1893], ["P", "4e", 0.3801, 0.6909, 0.9045], ["P", "4e", 0.4969, 0.5634, 0.7201], ["O", "4e", 0.1306, 0.7186, 0.7498], ["O", "4e", 0.1567, 0.6034, 0.2441], ["O", "4e", 0.1885, 0.5586, 0.6045], ["O", "4e", 0.26, 0.6328, 0.0001], ["O", "4e", 0.3078, 0.0669, 0.8577], ["O", "4e", 0.3335, 0.1323, 0.1986], ["O", "4e", 0.4165, 0.2466, 0.4705], ["O", "4e", 0.4168, 0.5087, 0.1478], ["O", "4e", 0.4324, 0.1341, 0.6487]], "relaxed_in": "r²SCAN", "starting_structure": "a measured one from the Crystallography Open Database"}, "values": {"r²SCAN_gap_without_the_coupling_eV": 6.45, "r²SCAN_gap_with_the_coupling_eV": 6.45, "valence_top_at": "Γ", "conduction_bottom_at": "Γ", "valence_spin_splitting_meV": 0, "valence_spin_splitting_coefficient_α_eV_Å": 0, "conduction_spin_splitting_meV": 0, "conduction_spin_splitting_coefficient_α_eV_Å": 0}, "ground_state": {"method": "r²SCAN", "program": "dft", "energy_above_hull_meV_per_atom": 0, "magnetic_order": "none"}, "notes_on_the_results": {"notes": ["Without the coupling, neither edge is a threefold level that lies clear of the other bands, so no split-off energy is given."]}, "run_times": {"this_property": ["r²SCAN+SOC single point with band energies (60 atoms, 18 k-points, with a search for the band edges over many further k-points): 49 s on 16 vCPUs (AMD EPYC)."]}}